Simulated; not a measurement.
{"material": "TaPt₂ on InAlP₂(110)", "family": "metallic compounds on III–V and II–VI semiconductors", "design": {"semiconductor": "InAlP2", "face": "(110)", "contact": "TaPt2"}, "name": "TaPt₂ on InAlP₂(110)", "semiconductor": "InAlP2", "semiconductor_face": "(110)", "contact": "TaPt2", "contact_structure": "relaxed from COD 1523693", "contact_space_group": "Cmcm", "spin": "none, so any magnetic order is left out", "terminating_element": null, "segregated_element": null, "method": "Periodic cells of alternating semiconductor and contact, each with two interfaces and its own orientation of the contact, which takes the strain. The learned potential PET-MAD chose each cell's endings and arrangement. Our DFT code then relaxed all but the semiconductor's middle in r²SCAN (PAW, 480 eV). A barrier joins r²SCAN's Fermi level to the bulk's HSE06 band edges through the electrostatic potential in that middle, with spin–orbit coupling in the valence edge. It and the interface energy are means of the cell's two interfaces. The interface energy is against the bulk semiconductor and the strained contact, whose strain energy is the learned potential's, at the chemical potentials given, which are in the middle of any range that is left free, and against the pure element for any added atoms. That with no reservoir has each cell at the potentials that favour it least, of those that the two crystals allow with the difference between the two mixed elements held as given. A relaxation has settled once its forces are under 0.12 eV/Å and the next step promises under 0.03 eV, or once they are under 0.35 eV/Å and two steps have gained under 0.03 eV.", "check_against_measurements": {"summary": "This method failed its comparison with measurements on such contacts. Against 47 published barriers of cleanly laid contacts on III–V crystals, nearly all pure metals and two on an antimony-covered face, it was 0.30 eV off (root mean square), and 0.19 eV too low on average. The difference between two contacts on one crystal was 0.22 eV off, which is worse than the 0.17 eV of predicting none, though the difference between two semiconductors under one metal did beat that. These compounds, the ordered alloys and interface energies are unchecked. So these values are this method's, and aren't known to be a real contact's.", "properties": {}}, "notes": ["every interface is clean and at 0 K; the search lets the outer 3 to 4 Å of each crystal mix, which for a reactive metal can take up most or all of the contact, as that may be only 11 Å thick", "the search is short and can miss the lowest arrangement, and the barriers have no image lowering or band bending", "the k-mesh is shifted to leave out the zone's centre, so states at a band's very edge aren't sampled; a negative barrier means that the Fermi level lies in the band, and its size is rough", "VASP supplied the band edges' small steps from the k-mesh to the true extrema, and the spin–orbit shift", "the two mixed elements' chemical potentials differ as the energies of formation of InP and AlP do, or as nearly as the contact allows", "InAlP₂ is an ordered crystal, which stands for the alloy with equal parts"], "caution": "Some of these results are doubtful; see the notes after them.", "electron_barrier_eV": 1.21, "hole_barrier_eV": 1.02, "hse06_band_gap_eV": 2.23, "interface_energy_J_per_m2": 0.79, "interface_energy_with_no_reservoir_J_per_m2": 1.31, "values_are": "means over the cells", "cells_without_a_result": 0, "barrier_standard_error_eV": 0.1, "barrier_standard_error_is": "from these cells' scatter", "chemical_potentials_against_the_elements_eV": {"In": -0.36, "Al": -1.1, "P": -0.36, "Ta": -1.23, "Pt": -0.61}, "cells": [{"contact_face": "(111)", "contact_strains_percent": [3.5, -4.4], "area_angstrom2": 91.3, "formula": "Al32In28P57Pt60Ta24", "electron_barrier_eV": 1.06, "hole_barrier_eV": 1.17, "interface_energy_J_per_m2": 0.74, "rough_electron_barriers_at_the_semiconductors_upper_and_lower_faces_from_the_field_in_its_middle_eV": [0.99, 1.13], "k_mesh": [4, 2, 1], "largest_force_eV_per_angstrom": 0.101, "relaxation_settled": true, "thickest_mixed_layer_angstrom": 0.8, "contact_atoms": 84, "contact_atoms_over_3.6_angstrom_from_the_semiconductors": 49, "structure_from_the_learned_potential": {"lattice_angstrom": [[-4.012, 5.692, 0.0], [-12.035, -5.692, 0.0], [-3.432, -3.224, 43.384]], "species": ["Pt", "Pt", "Pt", "Ta", "Ta", "Ta", "Ta", "Ta", "Ta", "Pt", "Pt", "Pt", "Pt", "Pt", "Pt", "Pt", "Pt", "Pt", "Pt", "Pt", "P", "Al", "Al", "Al", "Al", "P", "Pt", "In", "P", "In", "In", "P", "P", "In", "P", "P", "P", "P", "Al", "Al", "P", "Al", "Al", "In", "In", "In", "In", "P", "P", "P", "P", "Al", "P", "Al", "P", "Al", "P", "Al", "P", "In", "In", "In", "In", "P", "P", "P", "P", "Al", "P", "Al", "P", "Al", "P", "Al", "P", "In", "In", "In", "In", "P", "P", "P", "P", "Al", "P", "Al", "P", "Al", "P", "Al", "P", "In", "In", "In", "In", "P", "P", "P", "P", "Al", "P", "Al", "P", "Al", "P", "Al", "P", "P", "P", "P", "P", "In", "In", "In", "In", "Al", "P", "P", "Al", "Al", "Al", "P", "P", "P", "In", "P", "In", "In", "In", "P", "P", "P", "Al", "Al", "Al", "Al", "P", "P", "Pt", "Pt", "Pt", "Pt", "Pt", "Pt", "Pt", "Pt", "Pt", "Pt", "Pt", "Pt", "Ta", "Ta", "Ta", "Ta", "Ta", "Ta", "Pt", "Pt", "Pt", "Pt", "Pt", "Pt", "Pt", "Pt", "Pt", "Pt", "Pt", "Pt", "Ta", "Ta", "Ta", "Ta", "Ta", "Ta", "Pt", "Pt", "Pt", "Pt", "Pt", "Pt", "Pt", "Pt", "Pt", "Pt", "Pt", "Pt", "Ta", "Ta", "Ta", "Ta", "Ta", "Ta", "Pt", "Pt", "Pt", "Pt", "Pt", "Pt", "Pt", "Pt", "Pt"], "cartesian_positions_angstrom": [[-14.499, 0.078, -18.077], [-7.841, -1.788, -18.053], [-5.098, 1.959, -17.932], [-4.117, -0.353, -17.024], [-10.81, 1.604, -16.823], [-4.649, 4.522, -17.056], [-9.942, -3.08, -16.994], [-7.304, 0.711, -16.995], [-13.554, -2.263, -16.794], [-6.206, -1.525, -15.808], [-13.102, 0.236, -15.675], [-6.73, 3.184, -15.937], [-12.004, -4.52, -15.991], [-9.343, -0.616, -15.922], [-3.592, 2.909, -15.319], [-2.419, 0.267, -15.076], [-5.183, 0.809, -14.829], [-8.135, -3.07, -14.7], [-11.58, -1.99, -15.004], [-9.147, 1.839, -14.503], [-10.352, -3.93, -14.348], [-4.255, 5.062, -14.201], [-7.68, -0.395, -14.085], [-4.17, -1.312, -14.102], [-11.079, 0.332, -14.066], [-6.891, 1.998, -13.927], [-13.922, -1.588, -13.521], [-2.284, 1.583, -12.791], [-12.055, -0.956, -12.244], [-9.978, 2.67, -12.082], [-10.139, -2.667, -12.009], [-3.747, 4.363, -11.99], [-7.926, -1.365, -11.937], [-5.876, 2.971, -11.785], [-4.028, -1.375, -11.732], [-1.982, 1.269, -10.19], [-10.049, -4.327, -10.069], [-10.026, 1.212, -10.022], [-12.085, 0.03, -10.065], [-3.972, 5.706, -10.044], [-5.988, 1.268, -9.943], [-7.995, -0.023, -9.978], [-3.979, 0.027, -9.902], [-2.003, 2.818, -8.111], [-10.02, 2.82, -8.044], [-10.05, -2.823, -8.016], [-5.998, 2.873, -7.98], [-12.066, -1.279, -8.057], [-3.986, 4.408, -8.036], [-8.009, -1.32, -7.995], [-4.007, -1.317, -7.964], [-12.035, 0.0, -6.018], [-2.006, 1.294, -6.018], [-8.024, 0.0, -6.018], [-10.03, -4.398, -6.018], [-4.012, 0.0, -6.018], [-10.03, 1.294, -6.018], [-16.047, 0.0, -6.018], [-6.018, 1.294, -6.018], [-14.041, -2.846, -4.012], [-10.03, -2.846, -4.012], [-6.018, -2.846, -4.012], [-6.018, 2.846, -4.012], [-12.035, -1.294, -4.012], [-8.024, -1.294, -4.012], [-4.012, -1.294, -4.012], [-4.012, 4.398, -4.012], [-12.035, 0.0, -2.006], [-2.006, 1.294, -2.006], [-8.024, 0.0, -2.006], [-10.03, -4.398, -2.006], [-4.012, 0.0, -2.006], [-10.03, 1.294, -2.006], [-16.047, 0.0, -2.006], [-6.018, 1.294, -2.006], [-14.041, -2.846, 0.0], [-10.03, -2.846, 0.0], [-6.018, -2.846, 0.0], [-6.018, 2.846, 0.0], [-12.035, -1.294, 0.0], [-8.024, -1.294, 0.0], [-4.012, -1.294, 0.0], [-4.012, 4.398, 0.0], [-12.035, 0.0, 2.006], [-2.006, 1.294, 2.006], [-8.024, 0.0, 2.006], [-10.03, -4.398, 2.006], [-4.012, 0.0, 2.006], [-10.03, 1.294, 2.006], [-16.047, 0.0, 2.006], [-6.018, 1.294, 2.006], [-14.041, -2.846, 4.012], [-10.03, -2.846, 4.012], [-6.018, -2.846, 4.012], [-6.018, 2.846, 4.012], [-12.035, -1.294, 4.012], [-8.024, -1.294, 4.012], [-4.012, -1.294, 4.012], [-4.012, 4.398, 4.012], [-12.035, 0.0, 6.018], [-2.006, 1.294, 6.018], [-8.024, 0.0, 6.018], [-10.03, -4.398, 6.018], [-4.012, 0.0, 6.018], [-10.03, 1.294, 6.018], [-16.047, 0.0, 6.018], [-6.018, 1.294, 6.018], [-4.038, 4.334, 7.958], [-12.021, -1.274, 8.018], [-4.02, -1.298, 8.047], [-8.02, -1.263, 8.084], [-1.995, 2.861, 7.987], [-10.017, -2.812, 7.993], [-10.031, 2.85, 8.035], [-6.058, 2.787, 8.082], [-4.006, 5.665, 9.897], [-2.011, 1.215, 9.913], [-10.026, -4.441, 9.935], [-11.99, 0.071, 9.986], [-4.04, -0.007, 10.065], [-8.083, -0.022, 10.152], [-6.065, 1.254, 10.156], [-10.005, 1.38, 10.12], [-3.956, 4.335, 11.822], [-1.951, 2.885, 11.763], [-11.964, -1.29, 11.862], [-10.157, -3.064, 11.997], [-5.986, 2.855, 12.166], [-9.988, 2.998, 12.128], [-3.905, -1.144, 12.169], [-8.108, -1.282, 12.254], [-0.883, 1.33, 13.628], [-3.521, 4.91, 14.113], [-2.813, -0.071, 14.207], [-12.213, -1.616, 14.207], [-8.785, -2.527, 14.373], [-6.109, 1.297, 14.352], [-9.663, 1.665, 14.329], [-10.791, -3.966, 14.518], [-8.078, -0.133, 14.477], [-5.1, -0.901, 14.467], [-2.361, 2.73, 14.685], [-5.557, 3.555, 15.077], [-11.741, 0.834, 14.874], [-7.925, 2.303, 15.83], [-10.44, -1.496, 15.953], [-0.982, 0.409, 15.97], [-13.789, -0.596, 15.929], [-4.286, 1.24, 15.976], [-6.872, -2.47, 15.909], [-12.534, -2.842, 17.036], [-3.2, -0.977, 17.022], [-9.894, 0.915, 17.089], [-9.15, -3.799, 16.974], [-6.481, -0.007, 16.943], [-3.751, 3.756, 17.062], [-2.57, 1.484, 18.089], [-12.021, -0.387, 18.096], [-9.26, 3.385, 18.123], [-15.176, 0.558, 18.041], [-8.487, -1.34, 17.939], [-5.937, 2.475, 17.906], [-14.14, -1.809, 19.235], [-11.492, 2.025, 19.16], [-4.839, 0.156, 19.131], [-10.68, -2.682, 19.004], [-7.974, 1.05, 19.056], [-5.326, 4.86, 19.005], [-13.546, 0.694, 20.212], [-6.856, -1.21, 20.185], [-4.207, 2.581, 20.197], [-12.748, -4.032, 20.125], [-10.101, -0.227, 20.117], [-7.41, 3.563, 20.116], [-15.691, -0.623, 21.299], [-9.007, -2.512, 21.28], [-6.304, 1.271, 21.319], [-12.127, -1.552, 21.162], [-9.482, 2.26, 21.114], [-2.794, 0.354, 21.096], [-11.187, -3.899, 22.365], [-8.497, -0.098, 22.336], [-5.812, 3.693, 22.376], [-11.626, 0.882, 22.17], [-4.924, -1.028, 22.185], [-2.273, 2.763, 22.164], [-10.545, -1.421, 23.369], [-7.883, 2.386, 23.334], [-1.206, 0.475, 23.362], [-13.752, -0.438, 23.262], [-7.071, -2.317, 23.242], [-4.37, 1.455, 23.293], [-12.716, -2.757, 24.507], [-9.972, 1.017, 24.468], [-3.293, -0.834, 24.512], [-9.157, -3.614, 24.22], [-6.464, 0.148, 24.262], [-3.744, 3.937, 24.286], [-12.188, -0.325, 25.51], [-5.5, -2.185, 25.5], [-2.89, 1.595, 25.625]]}, "structure_relaxed_in_r2scan": {"lattice_angstrom": [[-4.012, 5.692, 0.0], [-12.035, -5.692, 0.0], [-3.389, -3.124, 43.363]], "species": ["Pt", "Pt", "Pt", "Ta", "Ta", "Ta", "Ta", "Ta", "Ta", "Pt", "Pt", "Pt", "Pt", "Pt", "Pt", "Pt", "Pt", "Pt", "Pt", "Pt", "P", "Al", "Al", "Al", "Al", "P", "Pt", "In", "P", "In", "In", "P", "P", "In", "P", "P", "P", "P", "Al", "Al", "P", "Al", "Al", "In", "In", "In", "In", "P", "P", "P", "P", "Al", "P", "Al", "P", "Al", "P", "Al", "P", "In", "In", "In", "In", "P", "P", "P", "P", "Al", "P", "Al", "P", "Al", "P", "Al", "P", "In", "In", "In", "In", "P", "P", "P", "P", "Al", "P", "Al", "P", "Al", "P", "Al", "P", "In", "In", "In", "In", "P", "P", "P", "P", "Al", "P", "Al", "P", "Al", "P", "Al", "P", "P", "P", "P", "P", "In", "In", "In", "In", "Al", "P", "P", "Al", "Al", "Al", "P", "P", "P", "In", "P", "In", "In", "In", "P", "P", "P", "Al", "Al", "Al", "Al", "P", "P", "Pt", "Pt", "Pt", "Pt", "Pt", "Pt", "Pt", "Pt", "Pt", "Pt", "Pt", "Pt", "Ta", "Ta", "Ta", "Ta", "Ta", "Ta", "Pt", "Pt", "Pt", "Pt", "Pt", "Pt", "Pt", "Pt", "Pt", "Pt", "Pt", "Pt", "Ta", "Ta", "Ta", "Ta", "Ta", "Ta", "Pt", "Pt", "Pt", "Pt", "Pt", "Pt", "Pt", "Pt", "Pt", "Pt", "Pt", "Pt", "Ta", "Ta", "Ta", "Ta", "Ta", "Ta", "Pt", "Pt", "Pt", "Pt", "Pt", "Pt", "Pt", "Pt", "Pt"], "cartesian_positions_angstrom": [[-14.629, 0.101, -18.044], [-7.959, -1.786, -17.933], [-5.195, 1.973, -17.839], [-4.078, -0.293, -17.015], [-10.762, 1.635, -16.854], [-4.687, 4.552, -17.009], [-10.033, -3.043, -16.977], [-7.34, 0.719, -16.938], [-13.539, -2.199, -16.82], [-6.141, -1.52, -15.856], [-13.075, 0.29, -15.768], [-6.758, 3.249, -15.91], [-12.066, -4.519, -15.883], [-9.421, -0.562, -15.901], [-3.579, 2.899, -15.398], [-2.465, 0.293, -15.015], [-5.214, 0.843, -14.788], [-8.134, -3.008, -14.784], [-11.637, -1.957, -14.983], [-9.196, 1.864, -14.509], [-10.329, -3.885, -14.386], [-4.336, 4.996, -14.18], [-7.714, -0.441, -14.102], [-4.193, -1.279, -14.078], [-11.128, 0.378, -14.084], [-6.972, 1.96, -13.949], [-13.95, -1.526, -13.588], [-2.296, 1.691, -12.754], [-12.055, -0.947, -12.29], [-10.001, 2.659, -12.06], [-10.16, -2.713, -12.034], [-3.785, 4.314, -11.999], [-7.962, -1.372, -11.942], [-5.895, 2.898, -11.807], [-4.022, -1.418, -11.731], [-1.972, 1.274, -10.171], [-10.081, -4.35, -10.076], [-10.037, 1.191, -10.007], [-12.098, 0.02, -10.079], [-3.995, 5.658, -10.041], [-5.984, 1.231, -9.936], [-8.004, -0.042, -9.979], [-3.963, -0.0, -9.906], [-1.994, 2.822, -8.102], [-10.035, 2.814, -8.05], [-10.056, -2.836, -8.03], [-6.005, 2.857, -7.996], [-12.059, -1.277, -8.056], [-3.994, 4.392, -8.016], [-8.023, -1.325, -7.988], [-4.016, -1.33, -7.957], [-12.035, 0.0, -6.018], [-2.006, 1.294, -6.018], [-8.024, 0.0, -6.018], [-10.03, -4.398, -6.018], [-4.012, 0.0, -6.018], [-10.03, 1.294, -6.018], [-16.047, 0.0, -6.018], [-6.018, 1.294, -6.018], [-14.041, -2.846, -4.012], [-10.03, -2.846, -4.012], [-6.018, -2.846, -4.012], [-6.018, 2.846, -4.012], [-12.035, -1.294, -4.012], [-8.024, -1.294, -4.012], [-4.012, -1.294, -4.012], [-4.012, 4.398, -4.012], [-12.035, 0.0, -2.006], [-2.006, 1.294, -2.006], [-8.024, 0.0, -2.006], [-10.03, -4.398, -2.006], [-4.012, 0.0, -2.006], [-10.03, 1.294, -2.006], [-16.047, 0.0, -2.006], [-6.018, 1.294, -2.006], [-14.041, -2.846, 0.0], [-10.03, -2.846, 0.0], [-6.018, -2.846, 0.0], [-6.018, 2.846, 0.0], [-12.035, -1.294, 0.0], [-8.024, -1.294, 0.0], [-4.012, -1.294, 0.0], [-4.012, 4.398, 0.0], [-12.035, 0.0, 2.006], [-2.006, 1.294, 2.006], [-8.024, 0.0, 2.006], [-10.03, -4.398, 2.006], [-4.012, 0.0, 2.006], [-10.03, 1.294, 2.006], [-16.047, 0.0, 2.006], [-6.018, 1.294, 2.006], [-14.041, -2.846, 4.012], [-10.03, -2.846, 4.012], [-6.018, -2.846, 4.012], [-6.018, 2.846, 4.012], [-12.035, -1.294, 4.012], [-8.024, -1.294, 4.012], [-4.012, -1.294, 4.012], [-4.012, 4.398, 4.012], [-12.035, 0.0, 6.018], [-2.006, 1.294, 6.018], [-8.024, 0.0, 6.018], [-10.03, -4.398, 6.018], [-4.012, 0.0, 6.018], [-10.03, 1.294, 6.018], [-16.047, 0.0, 6.018], [-6.018, 1.294, 6.018], [-4.042, 4.33, 7.95], [-12.026, -1.268, 8.023], [-4.022, -1.293, 8.047], [-8.018, -1.272, 8.069], [-1.993, 2.863, 7.99], [-10.023, -2.81, 7.996], [-10.027, 2.843, 8.047], [-6.062, 2.787, 8.082], [-4.004, 5.647, 9.9], [-1.996, 1.218, 9.907], [-10.034, -4.441, 9.932], [-11.992, 0.078, 10.004], [-4.018, -0.013, 10.072], [-8.102, -0.034, 10.139], [-6.065, 1.227, 10.131], [-10.013, 1.393, 10.146], [-3.976, 4.329, 11.835], [-1.966, 2.902, 11.756], [-11.999, -1.262, 11.898], [-10.223, -3.062, 11.99], [-5.978, 2.796, 12.146], [-10.004, 3.037, 12.152], [-3.872, -1.162, 12.181], [-8.162, -1.282, 12.239], [-0.95, 1.287, 13.538], [-3.54, 4.911, 14.109], [-2.805, -0.101, 14.187], [-12.246, -1.618, 14.242], [-8.817, -2.55, 14.341], [-6.106, 1.25, 14.348], [-9.67, 1.773, 14.394], [-10.833, -3.987, 14.522], [-8.133, -0.133, 14.48], [-5.119, -0.943, 14.549], [-2.37, 2.724, 14.708], [-5.518, 3.5, 15.031], [-11.74, 0.83, 14.946], [-7.848, 2.259, 15.904], [-10.432, -1.52, 15.968], [-0.975, 0.388, 15.962], [-13.815, -0.601, 15.977], [-4.318, 1.211, 16.029], [-6.973, -2.449, 15.986], [-12.544, -2.83, 17.011], [-3.134, -0.986, 16.995], [-9.858, 0.914, 17.064], [-9.217, -3.788, 16.963], [-6.495, -0.011, 16.969], [-3.779, 3.752, 17.042], [-2.538, 1.52, 18.055], [-11.95, -0.353, 18.022], [-9.169, 3.427, 18.063], [-15.223, 0.579, 18.062], [-8.536, -1.298, 17.956], [-5.951, 2.47, 17.994], [-14.066, -1.746, 19.152], [-11.399, 2.095, 19.02], [-4.795, 0.21, 19.074], [-10.761, -2.635, 19.052], [-8.077, 1.095, 19.125], [-5.396, 4.906, 19.042], [-13.48, 0.783, 20.149], [-6.811, -1.12, 20.145], [-4.151, 2.665, 20.165], [-12.798, -3.976, 20.156], [-10.173, -0.175, 20.149], [-7.452, 3.619, 20.156], [-15.583, -0.538, 21.19], [-8.889, -2.425, 21.148], [-6.231, 1.369, 21.227], [-12.208, -1.487, 21.233], [-9.569, 2.328, 21.15], [-2.861, 0.416, 21.129], [-11.066, -3.794, 22.258], [-8.44, 0.007, 22.268], [-5.709, 3.797, 22.316], [-11.725, 0.967, 22.268], [-5.013, -0.955, 22.267], [-2.354, 2.833, 22.258], [-10.473, -1.31, 23.315], [-7.822, 2.502, 23.28], [-1.108, 0.597, 23.304], [-13.801, -0.361, 23.292], [-7.125, -2.238, 23.27], [-4.412, 1.539, 23.319], [-12.561, -2.642, 24.423], [-9.884, 1.141, 24.429], [-3.172, -0.683, 24.39], [-9.238, -3.512, 24.306], [-6.532, 0.25, 24.286], [-3.79, 4.042, 24.352], [-12.094, -0.171, 25.436], [-5.41, -2.026, 25.431], [-2.819, 1.736, 25.561]]}}, {"contact_face": "(111)", "contact_strains_percent": [3.5, -4.4], "area_angstrom2": 91.3, "formula": "Al32In28P59Pt60Ta24", "electron_barrier_eV": 1.02, "hole_barrier_eV": 1.22, "interface_energy_J_per_m2": 0.77, "k_mesh": [4, 2, 1], "largest_force_eV_per_angstrom": 0.1, "relaxation_settled": true, "thickest_mixed_layer_angstrom": 0.3, "contact_atoms": 84, "contact_atoms_over_3.6_angstrom_from_the_semiconductors": 49, "structure_from_the_learned_potential": {"lattice_angstrom": [[4.012, 5.692, 0.0], [-12.035, 5.692, 0.0], [-4.666, 3.173, 43.863]], "species": ["Pt", "Pt", "Pt", "Ta", "Ta", "Ta", "Ta", "Ta", "Ta", "Pt", "Pt", "Pt", "Pt", "Pt", "Pt", "Pt", "Pt", "Pt", "Pt", "P", "Pt", "P", "Pt", "P", "Al", "Al", "Al", "Al", "P", "In", "In", "In", "In", "P", "P", "P", "P", "Al", "P", "P", "P", "Al", "Al", "Al", "In", "In", "In", "In", "P", "P", "P", "P", "Al", "P", "Al", "P", "Al", "P", "Al", "P", "In", "In", "In", "In", "P", "P", "P", "P", "Al", "P", "Al", "P", "Al", "P", "Al", "P", "In", "In", "In", "In", "P", "P", "P", "P", "Al", "P", "Al", "P", "Al", "P", "Al", "P", "In", "In", "In", "In", "P", "P", "P", "P", "Al", "P", "Al", "P", "Al", "P", "Al", "P", "P", "P", "P", "P", "In", "In", "In", "In", "Al", "Al", "Al", "P", "Al", "P", "P", "P", "P", "P", "P", "In", "P", "In", "In", "In", "Al", "Al", "Al", "P", "Al", "P", "Pt", "P", "Pt", "P", "Pt", "Pt", "Pt", "Pt", "Pt", "Pt", "Pt", "Pt", "Pt", "Pt", "Ta", "Ta", "Ta", "Ta", "Ta", "Ta", "Pt", "Pt", "Pt", "Pt", "Pt", "Pt", "Pt", "Pt", "Pt", "Pt", "Pt", "Pt", "Ta", "Ta", "Ta", "Ta", "Ta", "Ta", "Pt", "Pt", "Pt", "Pt", "Pt", "Pt", "Pt", "Pt", "Pt", "Pt", "Pt", "Pt", "Ta", "Ta", "Ta", "Ta", "Ta", "Ta", "Pt", "Pt", "Pt", "Pt", "Pt", "Pt", "Pt", "Pt", "Pt"], "cartesian_positions_angstrom": [[-1.986, 1.659, -18.072], [-7.327, 9.252, -18.008], [-4.701, 5.437, -17.96], [-0.604, 6.675, -17.179], [-10.012, 8.546, -17.176], [-7.281, 4.763, -17.129], [-5.201, 7.838, -17.014], [-11.944, 5.923, -17.037], [-2.579, 3.991, -16.995], [-7.852, 7.152, -16.283], [1.518, 5.397, -16.157], [-5.132, 3.415, -16.127], [-3.065, 6.434, -15.937], [-0.415, 2.639, -15.886], [-5.845, 10.338, -15.755], [-8.433, 9.568, -15.153], [-5.752, 5.911, -15.06], [-3.619, 8.951, -14.951], [-3.133, 2.237, -14.781], [-6.311, 8.252, -14.629], [-1.02, 5.208, -14.596], [-1.276, 0.931, -14.553], [-10.014, 7.252, -14.524], [-1.519, 7.511, -14.378], [1.096, 3.846, -14.32], [-3.638, 4.689, -14.236], [-8.145, 5.633, -14.117], [-7.395, 11.24, -13.616], [-0.092, 4.383, -12.268], [-2.059, 2.719, -12.239], [-9.934, 8.282, -12.084], [-2.01, 8.629, -12.047], [-5.973, 8.544, -12.01], [-8.025, 4.482, -11.978], [-3.977, 4.403, -11.916], [-8.024, 9.998, -11.74], [-2.007, 1.259, -10.127], [0.01, 5.647, -10.182], [-1.98, 6.98, -10.107], [-5.992, 6.959, -10.045], [-10.03, 6.971, -9.945], [-3.977, 5.71, -9.985], [-8.02, 5.692, -9.95], [-8.027, 11.386, -9.886], [-2.01, 2.813, -8.08], [-1.968, 8.509, -8.049], [-6.007, 8.534, -8.027], [-10.06, 8.578, -7.988], [-0.029, 4.42, -8.093], [-3.995, 4.391, -8.013], [-7.996, 4.366, -7.995], [-8.021, 10.063, -7.946], [-8.024, 5.692, -6.018], [-6.018, 6.986, -6.018], [-4.012, 5.692, -6.018], [-2.006, 6.986, -6.018], [-12.035, 5.692, -6.018], [-10.03, 6.986, -6.018], [0.0, 5.692, -6.018], [-2.006, 1.294, -6.018], [-6.018, 8.538, -4.012], [-6.018, 2.846, -4.012], [2.006, 2.846, -4.012], [-2.006, 2.846, -4.012], [-8.024, 4.398, -4.012], [-4.012, 4.398, -4.012], [-8.024, 10.09, -4.012], [0.0, 4.398, -4.012], [-8.024, 5.692, -2.006], [-6.018, 6.986, -2.006], [-4.012, 5.692, -2.006], [-2.006, 6.986, -2.006], [-12.035, 5.692, -2.006], [-10.03, 6.986, -2.006], [0.0, 5.692, -2.006], [-2.006, 1.294, -2.006], [-6.018, 8.538, 0.0], [-6.018, 2.846, 0.0], [2.006, 2.846, 0.0], [-2.006, 2.846, 0.0], [-8.024, 4.398, 0.0], [-4.012, 4.398, 0.0], [-8.024, 10.09, 0.0], [0.0, 4.398, 0.0], [-8.024, 5.692, 2.006], [-6.018, 6.986, 2.006], [-4.012, 5.692, 2.006], [-2.006, 6.986, 2.006], [-12.035, 5.692, 2.006], [-10.03, 6.986, 2.006], [0.0, 5.692, 2.006], [-2.006, 1.294, 2.006], [-6.018, 8.538, 4.012], [-6.018, 2.846, 4.012], [2.006, 2.846, 4.012], [-2.006, 2.846, 4.012], [-8.024, 4.398, 4.012], [-4.012, 4.398, 4.012], [-8.024, 10.09, 4.012], [0.0, 4.398, 4.012], [-8.024, 5.692, 6.018], [-6.018, 6.986, 6.018], [-4.012, 5.692, 6.018], [-2.006, 6.986, 6.018], [-12.035, 5.692, 6.018], [-10.03, 6.986, 6.018], [0.0, 5.692, 6.018], [-2.006, 1.294, 6.018], [-8.018, 10.023, 7.945], [-4.024, 4.385, 7.982], [-0.012, 4.4, 8.038], [-8.023, 4.414, 8.065], [-2.016, 2.844, 8.036], [-10.054, 8.524, 8.03], [-2.017, 8.53, 8.04], [-5.993, 8.507, 8.063], [-8.064, 11.34, 9.882], [-4.001, 5.668, 9.963], [-0.011, 5.692, 10.048], [-1.997, 1.264, 10.023], [-8.031, 5.71, 10.083], [-10.079, 6.929, 10.035], [-2.03, 6.975, 10.068], [-5.992, 6.97, 10.134], [-3.918, 4.204, 11.78], [-8.08, 9.922, 11.748], [-0.076, 4.468, 12.1], [-10.17, 8.522, 12.005], [-8.014, 4.489, 12.13], [-2.038, 8.571, 12.059], [-5.972, 8.575, 12.128], [-1.923, 2.621, 12.195], [-8.368, 11.066, 13.737], [-4.095, 4.908, 13.991], [0.292, 5.927, 14.104], [-10.573, 7.235, 14.293], [-8.073, 5.277, 14.456], [-1.698, 7.336, 14.402], [-1.729, 1.419, 14.634], [-5.952, 8.227, 14.755], [0.088, 3.652, 14.895], [-2.343, 3.682, 15.049], [-5.959, 3.801, 15.162], [-8.432, 7.749, 15.011], [-3.841, 6.951, 15.226], [-6.537, 10.548, 15.281], [2.654, 4.582, 15.98], [-6.413, 6.317, 16.104], [-3.854, 2.312, 16.26], [-1.546, 5.573, 16.244], [-4.426, 9.354, 16.471], [0.789, 1.659, 16.535], [-4.303, 4.939, 17.185], [-7.008, 8.74, 17.313], [-1.722, 1.1, 17.431], [-8.966, 6.09, 17.398], [0.404, 4.181, 17.47], [-2.325, 7.915, 17.512], [-2.181, 3.582, 18.232], [-4.935, 7.281, 18.285], [-7.625, 11.049, 18.306], [-0.227, 6.554, 18.571], [-6.761, 4.76, 18.371], [-9.444, 8.584, 18.344], [-0.064, 2.249, 19.272], [-2.853, 5.995, 19.377], [-5.396, 9.853, 19.266], [1.904, 5.279, 19.621], [-4.706, 3.443, 19.49], [-7.464, 7.184, 19.56], [-0.687, 4.639, 20.482], [-3.3, 8.492, 20.433], [-10.008, 6.558, 20.428], [-2.614, 2.021, 20.539], [-5.324, 5.784, 20.553], [-7.979, 9.576, 20.56], [-1.159, 7.084, 21.39], [-7.894, 5.156, 21.452], [1.459, 3.231, 21.449], [-3.18, 4.442, 21.695], [-5.797, 8.266, 21.605], [-0.456, 0.686, 21.644], [0.926, 5.761, 22.467], [-5.807, 3.842, 22.517], [-8.438, 7.665, 22.482], [-1.059, 3.158, 22.745], [-3.69, 6.982, 22.686], [-6.398, 10.745, 22.709], [-3.638, 2.502, 23.582], [-6.281, 6.334, 23.56], [-8.969, 10.103, 23.592], [-1.577, 5.558, 23.688], [-4.278, 9.337, 23.701], [-10.947, 7.446, 23.71], [-4.141, 4.926, 24.547], [-6.848, 8.687, 24.598], [-1.488, 1.104, 24.576], [-2.138, 7.972, 24.862], [-8.792, 6.116, 24.827], [0.568, 4.211, 24.82], [-2.104, 3.57, 25.669], [-4.767, 7.396, 25.714], [-7.395, 11.192, 25.621]]}, "structure_relaxed_in_r2scan": {"lattice_angstrom": [[4.012, 5.692, 0.0], [-12.035, 5.692, 0.0], [-4.52, 3.038, 43.904]], "species": ["Pt", "Pt", "Pt", "Ta", "Ta", "Ta", "Ta", "Ta", "Ta", "Pt", "Pt", "Pt", "Pt", "Pt", "Pt", "Pt", "Pt", "Pt", "Pt", "P", "Pt", "P", "Pt", "P", "Al", "Al", "Al", "Al", "P", "In", "In", "In", "In", "P", "P", "P", "P", "Al", "P", "P", "P", "Al", "Al", "Al", "In", "In", "In", "In", "P", "P", "P", "P", "Al", "P", "Al", "P", "Al", "P", "Al", "P", "In", "In", "In", "In", "P", "P", "P", "P", "Al", "P", "Al", "P", "Al", "P", "Al", "P", "In", "In", "In", "In", "P", "P", "P", "P", "Al", "P", "Al", "P", "Al", "P", "Al", "P", "In", "In", "In", "In", "P", "P", "P", "P", "Al", "P", "Al", "P", "Al", "P", "Al", "P", "P", "P", "P", "P", "In", "In", "In", "In", "Al", "Al", "Al", "P", "Al", "P", "P", "P", "P", "P", "P", "In", "P", "In", "In", "In", "Al", "Al", "Al", "P", "Al", "P", "Pt", "P", "Pt", "P", "Pt", "Pt", "Pt", "Pt", "Pt", "Pt", "Pt", "Pt", "Pt", "Pt", "Ta", "Ta", "Ta", "Ta", "Ta", "Ta", "Pt", "Pt", "Pt", "Pt", "Pt", "Pt", "Pt", "Pt", "Pt", "Pt", "Pt", "Pt", "Ta", "Ta", "Ta", "Ta", "Ta", "Ta", "Pt", "Pt", "Pt", "Pt", "Pt", "Pt", "Pt", "Pt", "Pt", "Pt", "Pt", "Pt", "Ta", "Ta", "Ta", "Ta", "Ta", "Ta", "Pt", "Pt", "Pt", "Pt", "Pt", "Pt", "Pt", "Pt", "Pt"], "cartesian_positions_angstrom": [[-1.978, 1.674, -18.154], [-7.351, 9.254, -18.115], [-4.74, 5.426, -18.01], [-0.593, 6.778, -17.176], [-10.005, 8.63, -17.147], [-7.286, 4.874, -17.102], [-5.214, 7.829, -17.113], [-11.976, 5.912, -17.094], [-2.612, 3.975, -17.049], [-7.78, 7.262, -16.235], [1.501, 5.495, -16.123], [-5.175, 3.515, -16.074], [-3.058, 6.402, -16.052], [-0.436, 2.628, -15.951], [-5.892, 10.329, -15.798], [-8.47, 9.634, -15.132], [-5.694, 6.018, -14.996], [-3.718, 8.853, -15.042], [-3.135, 2.278, -14.829], [-6.246, 8.314, -14.602], [-1.038, 5.258, -14.578], [-1.287, 1.004, -14.494], [-9.994, 7.266, -14.536], [-1.581, 7.548, -14.422], [1.055, 3.85, -14.365], [-3.593, 4.722, -14.24], [-8.157, 5.594, -14.173], [-7.416, 11.315, -13.596], [-0.101, 4.372, -12.26], [-2.073, 2.708, -12.23], [-9.982, 8.277, -12.082], [-2.005, 8.594, -12.058], [-5.978, 8.58, -11.984], [-8.009, 4.483, -12.013], [-3.987, 4.39, -11.925], [-8.051, 9.997, -11.774], [-2.02, 1.25, -10.114], [0.008, 5.624, -10.173], [-1.983, 6.967, -10.106], [-5.993, 6.966, -10.052], [-10.042, 6.963, -9.945], [-3.981, 5.697, -9.99], [-8.022, 5.695, -9.975], [-8.04, 11.377, -9.902], [-2.016, 2.806, -8.084], [-1.974, 8.499, -8.063], [-6.006, 8.529, -8.036], [-10.061, 8.569, -7.996], [-0.031, 4.408, -8.078], [-4.0, 4.386, -8.008], [-7.994, 4.37, -8.007], [-8.022, 10.059, -7.952], [-8.024, 5.692, -6.018], [-6.018, 6.986, -6.018], [-4.012, 5.692, -6.018], [-2.006, 6.986, -6.018], [-12.035, 5.692, -6.018], [-10.03, 6.986, -6.018], [0.0, 5.692, -6.018], [-2.006, 1.294, -6.018], [-6.018, 8.538, -4.012], [-6.018, 2.846, -4.012], [2.006, 2.846, -4.012], [-2.006, 2.846, -4.012], [-8.024, 4.398, -4.012], [-4.012, 4.398, -4.012], [-8.024, 10.09, -4.012], [0.0, 4.398, -4.012], [-8.024, 5.692, -2.006], [-6.018, 6.986, -2.006], [-4.012, 5.692, -2.006], [-2.006, 6.986, -2.006], [-12.035, 5.692, -2.006], [-10.03, 6.986, -2.006], [0.0, 5.692, -2.006], [-2.006, 1.294, -2.006], [-6.018, 8.538, 0.0], [-6.018, 2.846, 0.0], [2.006, 2.846, 0.0], [-2.006, 2.846, 0.0], [-8.024, 4.398, 0.0], [-4.012, 4.398, 0.0], [-8.024, 10.09, 0.0], [0.0, 4.398, 0.0], [-8.024, 5.692, 2.006], [-6.018, 6.986, 2.006], [-4.012, 5.692, 2.006], [-2.006, 6.986, 2.006], [-12.035, 5.692, 2.006], [-10.03, 6.986, 2.006], [0.0, 5.692, 2.006], [-2.006, 1.294, 2.006], [-6.018, 8.538, 4.012], [-6.018, 2.846, 4.012], [2.006, 2.846, 4.012], [-2.006, 2.846, 4.012], [-8.024, 4.398, 4.012], [-4.012, 4.398, 4.012], [-8.024, 10.09, 4.012], [0.0, 4.398, 4.012], [-8.024, 5.692, 6.018], [-6.018, 6.986, 6.018], [-4.012, 5.692, 6.018], [-2.006, 6.986, 6.018], [-12.035, 5.692, 6.018], [-10.03, 6.986, 6.018], [0.0, 5.692, 6.018], [-2.006, 1.294, 6.018], [-8.006, 10.021, 7.937], [-4.032, 4.38, 7.976], [-0.012, 4.4, 8.024], [-8.014, 4.426, 8.081], [-2.016, 2.849, 8.032], [-10.047, 8.527, 8.031], [-2.025, 8.52, 8.057], [-5.981, 8.506, 8.077], [-8.053, 11.348, 9.871], [-4.018, 5.646, 9.971], [-0.004, 5.691, 10.036], [-1.994, 1.262, 9.994], [-8.02, 5.737, 10.106], [-10.073, 6.955, 10.032], [-2.046, 6.96, 10.079], [-5.98, 6.999, 10.161], [-3.937, 4.135, 11.753], [-8.072, 9.971, 11.763], [-0.084, 4.482, 12.088], [-10.15, 8.556, 11.995], [-8.009, 4.545, 12.184], [-2.089, 8.559, 12.073], [-5.965, 8.619, 12.167], [-1.908, 2.56, 12.205], [-8.305, 11.128, 13.752], [-3.97, 4.86, 13.943], [0.29, 5.988, 14.08], [-10.507, 7.292, 14.276], [-8.016, 5.356, 14.512], [-1.65, 7.447, 14.496], [-1.713, 1.422, 14.675], [-5.949, 8.291, 14.799], [0.188, 3.703, 14.909], [-2.211, 3.699, 15.008], [-5.839, 3.936, 15.274], [-8.38, 7.801, 15.064], [-3.801, 6.908, 15.2], [-6.528, 10.563, 15.327], [2.752, 4.658, 16.059], [-6.323, 6.417, 16.182], [-3.73, 2.441, 16.362], [-1.479, 5.579, 16.263], [-4.373, 9.326, 16.408], [0.812, 1.673, 16.55], [-4.184, 5.025, 17.239], [-6.922, 8.837, 17.395], [-1.64, 1.158, 17.501], [-8.884, 6.097, 17.386], [0.505, 4.192, 17.457], [-2.254, 7.896, 17.502], [-2.05, 3.663, 18.35], [-4.851, 7.342, 18.34], [-7.515, 11.137, 18.443], [-0.128, 6.516, 18.55], [-6.673, 4.714, 18.279], [-9.354, 8.546, 18.302], [0.093, 2.328, 19.333], [-2.736, 6.105, 19.479], [-5.226, 9.944, 19.309], [1.999, 5.245, 19.63], [-4.601, 3.405, 19.415], [-7.414, 7.102, 19.561], [-0.569, 4.677, 20.546], [-3.169, 8.554, 20.487], [-9.894, 6.589, 20.507], [-2.492, 1.978, 20.561], [-5.23, 5.71, 20.548], [-7.871, 9.514, 20.566], [-1.013, 7.134, 21.45], [-7.775, 5.2, 21.559], [1.589, 3.269, 21.519], [-3.103, 4.338, 21.631], [-5.686, 8.164, 21.501], [-0.343, 0.608, 21.6], [1.075, 5.803, 22.577], [-5.688, 3.867, 22.648], [-8.278, 7.722, 22.584], [-0.963, 3.059, 22.719], [-3.57, 6.889, 22.633], [-6.302, 10.622, 22.694], [-3.506, 2.523, 23.645], [-6.132, 6.35, 23.604], [-8.846, 10.109, 23.64], [-1.45, 5.474, 23.669], [-4.174, 9.222, 23.69], [-10.821, 7.351, 23.688], [-3.966, 4.952, 24.602], [-6.717, 8.685, 24.711], [-1.338, 1.115, 24.692], [-2.067, 7.828, 24.877], [-8.664, 5.978, 24.77], [0.656, 4.054, 24.782], [-1.987, 3.561, 25.829], [-4.642, 7.383, 25.846], [-7.207, 11.217, 25.678]]}}, {"contact_face": "(021)", "contact_strains_percent": [6.6, -4.9], "area_angstrom2": 45.7, "formula": "Al15In14P29Pt26Ta12", "electron_barrier_eV": 1.38, "hole_barrier_eV": 0.85, "interface_energy_J_per_m2": 0.81, "rough_electron_barriers_at_the_semiconductors_upper_and_lower_faces_from_the_field_in_its_middle_eV": [1.28, 1.49], "k_mesh": [4, 4, 1], "largest_force_eV_per_angstrom": 0.089, "relaxation_settled": true, "thickest_mixed_layer_angstrom": 1.0, "contact_atoms": 38, "contact_atoms_over_3.6_angstrom_from_the_semiconductors": 21, "structure_from_the_learned_potential": {"lattice_angstrom": [[4.012, 5.692, 0.0], [-4.012, 5.692, 0.0], [1.23, -0.206, 42.015]], "species": ["Pt", "Ta", "Pt", "Pt", "Ta", "Pt", "Pt", "Ta", "Pt", "Ta", "Pt", "Pt", "P", "Al", "In", "In", "P", "P", "P", "P", "Al", "Al", "In", "In", "P", "P", "Al", "P", "Al", "P", "In", "In", "P", "P", "Al", "P", "Al", "P", "In", "In", "P", "P", "Al", "P", "Al", "P", "In", "In", "P", "P", "Al", "P", "Al", "P", "P", "P", "In", "In", "Al", "P", "P", "Al", "P", "In", "In", "P", "Al", "Pt", "P", "P", "Pt", "Al", "Pt", "Pt", "Ta", "Pt", "Ta", "Pt", "Pt", "Pt", "Ta", "Pt", "Ta", "Pt", "Ta", "Pt", "Pt", "Ta", "Pt", "Pt", "Ta", "Pt", "Pt", "Ta", "Pt", "Pt"], "cartesian_positions_angstrom": [[-2.164, 8.33, -17.693], [0.523, 8.363, -17.752], [-0.821, 2.68, -17.509], [-0.796, 6.058, -16.845], [-3.478, 6.017, -16.736], [1.857, 5.999, -16.745], [-0.723, 9.584, -15.58], [0.612, 3.771, -15.573], [-2.068, 4.085, -15.246], [0.59, 7.342, -14.877], [-0.818, 1.621, -14.68], [-2.054, 7.291, -14.561], [-0.47, 5.326, -13.786], [0.389, 11.087, -13.756], [2.114, 8.185, -12.3], [-2.001, 8.563, -12.247], [-0.098, 4.311, -11.859], [0.143, 9.876, -11.794], [-2.034, 7.035, -10.118], [2.044, 6.9, -10.074], [-0.035, 5.745, -9.975], [0.049, 11.325, -9.946], [2.023, 8.494, -8.084], [-2.01, 8.534, -8.064], [-0.012, 4.398, -8.011], [0.024, 10.05, -7.96], [-4.012, 5.692, -6.018], [-2.006, 6.986, -6.018], [0.0, 5.692, -6.018], [2.006, 6.986, -6.018], [2.006, 2.846, -4.012], [-2.006, 2.846, -4.012], [0.0, 10.09, -4.012], [0.0, 4.398, -4.012], [-4.012, 5.692, -2.006], [-2.006, 6.986, -2.006], [0.0, 5.692, -2.006], [2.006, 6.986, -2.006], [2.006, 2.846, 0.0], [-2.006, 2.846, 0.0], [0.0, 10.09, 0.0], [0.0, 4.398, 0.0], [-4.012, 5.692, 2.006], [-2.006, 6.986, 2.006], [0.0, 5.692, 2.006], [2.006, 6.986, 2.006], [2.006, 2.846, 4.012], [-2.006, 2.846, 4.012], [0.0, 10.09, 4.012], [0.0, 4.398, 4.012], [-4.012, 5.692, 6.018], [-2.006, 6.986, 6.018], [0.0, 5.692, 6.018], [2.006, 6.986, 6.018], [-0.02, 10.085, 7.989], [0.008, 4.411, 8.064], [-2.015, 8.53, 8.02], [2.0, 8.553, 8.034], [-0.053, 11.407, 9.964], [-2.015, 6.896, 9.965], [1.988, 7.026, 10.073], [0.025, 5.66, 10.14], [-0.08, 10.073, 11.872], [-2.059, 8.469, 11.898], [2.032, 8.658, 12.039], [0.074, 4.449, 12.218], [3.254, 4.985, 14.08], [-1.191, 7.357, 14.166], [1.248, 7.536, 14.268], [0.478, 1.417, 14.369], [0.76, 5.247, 14.515], [-1.898, 5.182, 15.151], [-0.902, 2.969, 15.602], [0.37, 9.14, 15.771], [1.726, 3.227, 16.019], [0.419, 0.77, 16.718], [1.761, 6.55, 16.891], [-0.877, 6.618, 16.914], [0.406, 4.35, 18.021], [-0.936, 10.113, 18.024], [-2.249, 4.392, 18.035], [-0.897, 2.062, 18.897], [-2.235, 7.771, 18.992], [0.473, 7.816, 18.927], [1.763, 5.627, 20.11], [-3.561, 5.627, 20.149], [-0.922, 5.634, 20.162], [1.775, 9.018, 21.069], [0.453, 3.339, 21.037], [-0.917, 9.036, 21.012], [-2.245, 6.893, 22.22], [0.456, 6.871, 22.251], [3.101, 6.895, 22.279], [1.766, 4.567, 23.186], [0.445, 10.309, 23.119], [-0.922, 4.567, 23.132]]}, "structure_relaxed_in_r2scan": {"lattice_angstrom": [[4.012, 5.692, 0.0], [-4.012, 5.692, 0.0], [1.212, -0.215, 42.008]], "species": ["Pt", "Ta", "Pt", "Pt", "Ta", "Pt", "Pt", "Ta", "Pt", "Ta", "Pt", "Pt", "P", "Al", "In", "In", "P", "P", "P", "P", "Al", "Al", "In", "In", "P", "P", "Al", "P", "Al", "P", "In", "In", "P", "P", "Al", "P", "Al", "P", "In", "In", "P", "P", "Al", "P", "Al", "P", "In", "In", "P", "P", "Al", "P", "Al", "P", "P", "P", "In", "In", "Al", "P", "P", "Al", "P", "In", "In", "P", "Al", "Pt", "P", "P", "Pt", "Al", "Pt", "Pt", "Ta", "Pt", "Ta", "Pt", "Pt", "Pt", "Ta", "Pt", "Ta", "Pt", "Ta", "Pt", "Pt", "Ta", "Pt", "Pt", "Ta", "Pt", "Pt", "Ta", "Pt", "Pt"], "cartesian_positions_angstrom": [[-2.171, 8.3, -17.816], [0.548, 8.344, -17.83], [-0.823, 2.709, -17.5], [-0.786, 6.126, -16.86], [-3.462, 6.043, -16.738], [1.883, 5.997, -16.701], [-0.688, 9.5, -15.697], [0.651, 3.758, -15.593], [-2.048, 4.127, -15.28], [0.609, 7.336, -14.87], [-0.818, 1.643, -14.675], [-2.039, 7.32, -14.584], [-0.434, 5.298, -13.822], [0.344, 11.055, -13.822], [2.066, 8.181, -12.251], [-2.027, 8.567, -12.232], [-0.13, 4.315, -11.873], [0.104, 9.913, -11.821], [-2.046, 7.032, -10.122], [2.023, 6.901, -10.035], [-0.048, 5.74, -9.965], [0.03, 11.331, -9.942], [2.014, 8.5, -8.06], [-2.018, 8.53, -8.06], [-0.019, 4.392, -8.01], [0.012, 10.05, -7.967], [-4.012, 5.692, -6.018], [-2.006, 6.986, -6.018], [0.0, 5.692, -6.018], [2.006, 6.986, -6.018], [2.006, 2.846, -4.012], [-2.006, 2.846, -4.012], [0.0, 10.09, -4.012], [0.0, 4.398, -4.012], [-4.012, 5.692, -2.006], [-2.006, 6.986, -2.006], [0.0, 5.692, -2.006], [2.006, 6.986, -2.006], [2.006, 2.846, 0.0], [-2.006, 2.846, 0.0], [0.0, 10.09, 0.0], [0.0, 4.398, 0.0], [-4.012, 5.692, 2.006], [-2.006, 6.986, 2.006], [0.0, 5.692, 2.006], [2.006, 6.986, 2.006], [2.006, 2.846, 4.012], [-2.006, 2.846, 4.012], [0.0, 10.09, 4.012], [0.0, 4.398, 4.012], [-4.012, 5.692, 6.018], [-2.006, 6.986, 6.018], [0.0, 5.692, 6.018], [2.006, 6.986, 6.018], [-0.016, 10.086, 7.995], [0.012, 4.41, 8.067], [-2.01, 8.528, 8.021], [2.006, 8.551, 8.027], [-0.048, 11.412, 9.959], [-2.005, 6.901, 9.981], [1.992, 7.033, 10.067], [0.032, 5.662, 10.127], [-0.058, 10.104, 11.888], [-2.044, 8.51, 11.883], [2.042, 8.663, 12.019], [0.078, 4.462, 12.209], [3.246, 5.03, 14.07], [-1.17, 7.348, 14.172], [1.265, 7.597, 14.261], [0.47, 1.463, 14.323], [0.778, 5.29, 14.576], [-1.885, 5.193, 15.127], [-0.908, 2.981, 15.688], [0.365, 9.174, 15.72], [1.73, 3.229, 15.956], [0.421, 0.746, 16.681], [1.764, 6.526, 16.909], [-0.888, 6.621, 16.981], [0.377, 4.3, 17.965], [-0.958, 10.091, 17.955], [-2.261, 4.354, 18.014], [-0.883, 2.029, 18.935], [-2.239, 7.791, 18.997], [0.486, 7.848, 18.918], [1.767, 5.6, 20.094], [-3.565, 5.585, 20.056], [-0.901, 5.602, 20.083], [1.782, 9.03, 21.078], [0.446, 3.322, 21.081], [-0.904, 9.03, 20.999], [-2.248, 6.846, 22.155], [0.456, 6.835, 22.171], [3.123, 6.86, 22.223], [1.765, 4.575, 23.194], [0.434, 10.298, 23.149], [-0.915, 4.574, 23.131]]}}, {"contact_face": "(201)", "contact_strains_percent": [3.0, -3.5], "area_angstrom2": 91.3, "formula": "Al32In28P60Pt56Ta24", "electron_barrier_eV": 1.38, "hole_barrier_eV": 0.85, "interface_energy_J_per_m2": 0.86, "k_mesh": [4, 2, 1], "largest_force_eV_per_angstrom": 0.116, "relaxation_settled": true, "thickest_mixed_layer_angstrom": 1.7, "contact_atoms": 80, "contact_atoms_over_3.6_angstrom_from_the_semiconductors": 47, "structure_from_the_learned_potential": {"lattice_angstrom": [[4.012, 5.692, 0.0], [-12.035, 5.692, 0.0], [-5.474, -0.886, 43.717]], "species": ["Pt", "Pt", "Pt", "Ta", "Ta", "Ta", "Pt", "Pt", "Pt", "Pt", "Pt", "Pt", "Ta", "Ta", "Ta", "Pt", "Pt", "Pt", "P", "Pt", "Pt", "Al", "Pt", "P", "Al", "P", "Al", "Al", "P", "Pt", "In", "In", "P", "In", "P", "P", "P", "In", "P", "P", "P", "Al", "P", "Al", "Al", "Al", "In", "In", "In", "In", "P", "P", "P", "P", "Al", "P", "Al", "P", "Al", "P", "Al", "P", "In", "In", "In", "In", "P", "P", "P", "P", "Al", "P", "Al", "P", "Al", "P", "Al", "P", "In", "In", "In", "In", "P", "P", "P", "P", "Al", "P", "Al", "P", "Al", "P", "Al", "P", "In", "In", "In", "In", "P", "P", "P", "P", "Al", "P", "Al", "P", "Al", "P", "Al", "P", "P", "P", "P", "P", "In", "In", "In", "In", "Al", "Al", "P", "Al", "P", "Al", "P", "P", "P", "In", "P", "P", "In", "P", "In", "In", "Pt", "Al", "P", "Al", "Al", "P", "P", "Pt", "Al", "P", "Pt", "Pt", "Pt", "Pt", "Pt", "Ta", "Ta", "Ta", "Pt", "Pt", "Pt", "Pt", "Pt", "Pt", "Ta", "Ta", "Ta", "Pt", "Pt", "Pt", "Pt", "Pt", "Pt", "Ta", "Ta", "Ta", "Pt", "Pt", "Pt", "Pt", "Pt", "Pt", "Ta", "Ta", "Ta", "Pt", "Pt", "Pt", "Pt", "Pt", "Pt", "Ta", "Ta", "Ta", "Pt", "Pt", "Pt", "Pt", "Pt", "Pt", "Ta", "Ta", "Ta", "Pt", "Pt", "Pt"], "cartesian_positions_angstrom": [[-5.309, 5.574, -18.51], [-8.114, 9.356, -18.309], [-2.731, 1.622, -18.248], [-7.638, 4.222, -17.98], [-1.046, 5.972, -17.932], [-10.527, 7.845, -17.705], [-5.724, 8.108, -17.534], [-3.089, 4.227, -17.514], [-0.447, 0.458, -17.059], [-8.252, 6.772, -16.896], [-1.632, 8.469, -16.927], [0.662, 4.403, -16.525], [-3.808, 6.636, -16.492], [-6.317, 10.509, -16.29], [-1.336, 2.702, -16.163], [-6.076, 5.315, -15.808], [0.257, 7.18, -15.409], [-8.95, 9.455, -15.465], [-6.975, 8.214, -15.501], [-4.108, 9.177, -15.494], [-1.723, 5.243, -15.308], [-4.027, 3.924, -15.185], [-10.299, 7.028, -14.821], [-2.219, 7.499, -14.485], [0.923, 5.068, -14.173], [-1.85, 1.564, -13.987], [-8.406, 5.569, -14.053], [-8.11, 11.277, -13.989], [-6.319, 6.854, -13.898], [-4.115, 6.009, -13.87], [-10.012, 8.231, -12.392], [-2.027, 8.606, -12.1], [0.179, 4.368, -12.034], [-1.986, 3.059, -11.958], [-4.048, 4.5, -12.017], [-8.137, 10.013, -11.948], [-8.108, 4.389, -11.966], [-6.083, 8.552, -11.904], [-10.042, 6.967, -10.113], [-1.976, 6.966, -10.127], [-1.959, 1.361, -10.037], [0.088, 5.727, -10.082], [-6.046, 6.94, -9.966], [-8.031, 11.368, -10.015], [-4.013, 5.697, -9.997], [-8.067, 5.669, -9.976], [-10.045, 8.517, -8.087], [-1.984, 8.5, -8.074], [-1.982, 2.868, -8.01], [-6.037, 8.548, -8.008], [0.018, 4.432, -8.051], [-8.044, 10.088, -8.004], [-4.005, 4.393, -8.002], [-8.014, 4.363, -7.994], [-8.024, 5.692, -6.018], [-6.018, 6.986, -6.018], [-4.012, 5.692, -6.018], [-2.006, 6.986, -6.018], [-12.035, 5.692, -6.018], [-10.03, 6.986, -6.018], [0.0, 5.692, -6.018], [-2.006, 1.294, -6.018], [-6.018, 8.538, -4.012], [-6.018, 2.846, -4.012], [2.006, 2.846, -4.012], [-2.006, 2.846, -4.012], [-8.024, 4.398, -4.012], [-4.012, 4.398, -4.012], [-8.024, 10.09, -4.012], [0.0, 4.398, -4.012], [-8.024, 5.692, -2.006], [-6.018, 6.986, -2.006], [-4.012, 5.692, -2.006], [-2.006, 6.986, -2.006], [-12.035, 5.692, -2.006], [-10.03, 6.986, -2.006], [0.0, 5.692, -2.006], [-2.006, 1.294, -2.006], [-6.018, 8.538, 0.0], [-6.018, 2.846, 0.0], [2.006, 2.846, 0.0], [-2.006, 2.846, 0.0], [-8.024, 4.398, 0.0], [-4.012, 4.398, 0.0], [-8.024, 10.09, 0.0], [0.0, 4.398, 0.0], [-8.024, 5.692, 2.006], [-6.018, 6.986, 2.006], [-4.012, 5.692, 2.006], [-2.006, 6.986, 2.006], [-12.035, 5.692, 2.006], [-10.03, 6.986, 2.006], [0.0, 5.692, 2.006], [-2.006, 1.294, 2.006], [-6.018, 8.538, 4.012], [-6.018, 2.846, 4.012], [2.006, 2.846, 4.012], [-2.006, 2.846, 4.012], [-8.024, 4.398, 4.012], [-4.012, 4.398, 4.012], [-8.024, 10.09, 4.012], [0.0, 4.398, 4.012], [-8.024, 5.692, 6.018], [-6.018, 6.986, 6.018], [-4.012, 5.692, 6.018], [-2.006, 6.986, 6.018], [-12.035, 5.692, 6.018], [-10.03, 6.986, 6.018], [0.0, 5.692, 6.018], [-2.006, 1.294, 6.018], [-7.995, 10.045, 7.954], [-0.012, 4.385, 7.999], [-8.015, 4.42, 8.033], [-4.057, 4.404, 8.052], [-2.042, 2.872, 7.996], [-10.028, 8.544, 8.015], [-2.036, 8.504, 8.087], [-5.976, 8.502, 8.088], [-8.0, 11.398, 9.88], [-0.032, 5.673, 10.004], [-2.012, 1.237, 9.925], [-7.98, 5.709, 10.047], [-10.02, 6.982, 10.014], [-4.054, 5.627, 10.125], [-2.054, 6.931, 10.101], [-5.99, 7.021, 10.182], [-8.033, 10.073, 11.798], [-2.002, 2.853, 11.842], [-7.866, 4.377, 11.982], [-0.078, 4.504, 12.051], [-10.133, 8.605, 11.976], [-4.094, 4.226, 12.088], [-5.955, 8.656, 12.217], [-2.004, 8.193, 12.328], [-0.922, 5.796, 13.881], [-8.215, 11.108, 13.888], [-1.666, 1.611, 14.035], [-7.848, 5.626, 14.008], [-3.408, 5.17, 14.176], [-9.362, 7.447, 14.119], [-5.306, 7.772, 14.624], [-2.974, 7.523, 14.794], [1.216, 4.94, 15.239], [-5.203, 3.317, 15.367], [-10.224, 5.378, 15.314], [-0.83, 3.261, 15.502], [-8.668, 9.302, 15.487], [-5.863, 5.608, 15.535], [-3.204, 1.677, 15.811], [1.337, 2.097, 16.331], [-1.354, 5.845, 16.484], [-4.01, 9.668, 16.37], [-3.541, 4.346, 16.721], [-6.305, 8.239, 16.729], [3.068, 5.986, 16.994], [-2.067, 8.222, 17.44], [-8.647, 6.35, 17.394], [0.508, 4.37, 17.663], [-1.659, 2.752, 18.043], [-4.255, 6.638, 17.937], [-6.825, 10.516, 17.978], [-6.417, 5.104, 18.347], [-9.054, 8.951, 18.286], [0.113, 6.969, 18.539], [-4.74, 9.041, 18.897], [0.633, 1.608, 18.855], [-2.24, 5.15, 19.011], [-7.098, 7.514, 19.442], [2.21, 5.578, 19.547], [-4.473, 3.654, 19.604], [-9.344, 5.826, 20.064], [-0.174, 3.803, 20.313], [-2.65, 7.65, 20.126], [-5.033, 6.181, 20.463], [-7.707, 9.971, 20.451], [-2.544, 2.194, 20.756], [-7.234, 4.451, 21.027], [-9.884, 8.306, 20.995], [-0.666, 6.249, 21.247], [-5.551, 8.672, 21.626], [-0.151, 1.089, 21.57], [-2.991, 4.781, 21.779], [-7.738, 6.864, 22.018], [1.585, 4.995, 22.11], [-5.165, 3.028, 22.144], [-10.119, 5.404, 22.625], [-0.892, 3.38, 22.826], [-3.49, 7.242, 22.734], [-8.23, 9.356, 23.145], [-3.171, 1.599, 23.49], [-5.585, 5.552, 23.218], [-8.004, 4.099, 23.579], [1.37, 2.249, 23.533], [-1.563, 5.787, 23.896], [-6.224, 7.962, 24.206], [3.142, 6.123, 24.161], [-3.679, 4.089, 24.379], [-8.594, 6.586, 24.733], [0.768, 4.622, 24.873], [-1.978, 8.354, 24.856]]}, "structure_relaxed_in_r2scan": {"lattice_angstrom": [[4.012, 5.692, 0.0], [-12.035, 5.692, 0.0], [-5.33, -0.9, 43.763]], "species": ["Pt", "Pt", "Pt", "Ta", "Ta", "Ta", "Pt", "Pt", "Pt", "Pt", "Pt", "Pt", "Ta", "Ta", "Ta", "Pt", "Pt", "Pt", "P", "Pt", "Pt", "Al", "Pt", "P", "Al", "P", "Al", "Al", "P", "Pt", "In", "In", "P", "In", "P", "P", "P", "In", "P", "P", "P", "Al", "P", "Al", "Al", "Al", "In", "In", "In", "In", "P", "P", "P", "P", "Al", "P", "Al", "P", "Al", "P", "Al", "P", "In", "In", "In", "In", "P", "P", "P", "P", "Al", "P", "Al", "P", "Al", "P", "Al", "P", "In", "In", "In", "In", "P", "P", "P", "P", "Al", "P", "Al", "P", "Al", "P", "Al", "P", "In", "In", "In", "In", "P", "P", "P", "P", "Al", "P", "Al", "P", "Al", "P", "Al", "P", "P", "P", "P", "P", "In", "In", "In", "In", "Al", "Al", "P", "Al", "P", "Al", "P", "P", "P", "In", "P", "P", "In", "P", "In", "In", "Pt", "Al", "P", "Al", "Al", "P", "P", "Pt", "Al", "P", "Pt", "Pt", "Pt", "Pt", "Pt", "Ta", "Ta", "Ta", "Pt", "Pt", "Pt", "Pt", "Pt", "Pt", "Ta", "Ta", "Ta", "Pt", "Pt", "Pt", "Pt", "Pt", "Pt", "Ta", "Ta", "Ta", "Pt", "Pt", "Pt", "Pt", "Pt", "Pt", "Ta", "Ta", "Ta", "Pt", "Pt", "Pt", "Pt", "Pt", "Pt", "Ta", "Ta", "Ta", "Pt", "Pt", "Pt", "Pt", "Pt", "Pt", "Ta", "Ta", "Ta", "Pt", "Pt", "Pt"], "cartesian_positions_angstrom": [[-5.435, 5.624, -18.511], [-8.185, 9.454, -18.394], [-2.813, 1.727, -18.354], [-7.673, 4.193, -18.013], [-1.066, 5.987, -17.973], [-10.571, 7.851, -17.742], [-5.852, 8.165, -17.567], [-3.181, 4.32, -17.554], [-0.54, 0.529, -17.123], [-8.314, 6.819, -16.916], [-1.804, 8.344, -16.748], [0.673, 4.424, -16.569], [-3.952, 6.659, -16.482], [-6.406, 10.595, -16.337], [-1.359, 2.81, -16.227], [-6.141, 5.292, -15.855], [0.425, 7.181, -15.634], [-8.972, 9.458, -15.526], [-7.013, 8.224, -15.504], [-4.262, 9.24, -15.52], [-1.745, 5.422, -15.395], [-4.044, 3.91, -15.213], [-10.293, 7.064, -14.825], [-2.502, 7.554, -14.432], [0.813, 5.134, -14.203], [-1.834, 1.638, -14.029], [-8.5, 5.568, -14.0], [-8.149, 11.314, -14.047], [-6.424, 6.805, -13.918], [-4.244, 5.946, -13.835], [-10.011, 8.244, -12.363], [-2.045, 8.596, -12.058], [0.198, 4.392, -12.036], [-1.959, 3.061, -11.947], [-4.058, 4.445, -12.007], [-8.112, 10.023, -12.013], [-8.114, 4.386, -11.946], [-6.08, 8.527, -11.904], [-10.053, 6.973, -10.098], [-1.997, 6.95, -10.117], [-1.956, 1.361, -10.044], [0.085, 5.728, -10.066], [-6.058, 6.932, -9.969], [-8.033, 11.354, -10.029], [-4.028, 5.68, -9.991], [-8.086, 5.665, -9.956], [-10.052, 8.521, -8.074], [-1.994, 8.496, -8.069], [-1.976, 2.862, -8.011], [-6.042, 8.542, -8.007], [0.017, 4.434, -8.045], [-8.045, 10.083, -8.014], [-4.009, 4.378, -8.003], [-8.021, 4.355, -7.987], [-8.024, 5.692, -6.018], [-6.018, 6.986, -6.018], [-4.012, 5.692, -6.018], [-2.006, 6.986, -6.018], [-12.035, 5.692, -6.018], [-10.03, 6.986, -6.018], [0.0, 5.692, -6.018], [-2.006, 1.294, -6.018], [-6.018, 8.538, -4.012], [-6.018, 2.846, -4.012], [2.006, 2.846, -4.012], [-2.006, 2.846, -4.012], [-8.024, 4.398, -4.012], [-4.012, 4.398, -4.012], [-8.024, 10.09, -4.012], [0.0, 4.398, -4.012], [-8.024, 5.692, -2.006], [-6.018, 6.986, -2.006], [-4.012, 5.692, -2.006], [-2.006, 6.986, -2.006], [-12.035, 5.692, -2.006], [-10.03, 6.986, -2.006], [0.0, 5.692, -2.006], [-2.006, 1.294, -2.006], [-6.018, 8.538, 0.0], [-6.018, 2.846, 0.0], [2.006, 2.846, 0.0], [-2.006, 2.846, 0.0], [-8.024, 4.398, 0.0], [-4.012, 4.398, 0.0], [-8.024, 10.09, 0.0], [0.0, 4.398, 0.0], [-8.024, 5.692, 2.006], [-6.018, 6.986, 2.006], [-4.012, 5.692, 2.006], [-2.006, 6.986, 2.006], [-12.035, 5.692, 2.006], [-10.03, 6.986, 2.006], [0.0, 5.692, 2.006], [-2.006, 1.294, 2.006], [-6.018, 8.538, 4.012], [-6.018, 2.846, 4.012], [2.006, 2.846, 4.012], [-2.006, 2.846, 4.012], [-8.024, 4.398, 4.012], [-4.012, 4.398, 4.012], [-8.024, 10.09, 4.012], [0.0, 4.398, 4.012], [-8.024, 5.692, 6.018], [-6.018, 6.986, 6.018], [-4.012, 5.692, 6.018], [-2.006, 6.986, 6.018], [-12.035, 5.692, 6.018], [-10.03, 6.986, 6.018], [0.0, 5.692, 6.018], [-2.006, 1.294, 6.018], [-7.992, 10.049, 7.966], [-0.016, 4.39, 8.016], [-8.005, 4.412, 8.021], [-4.043, 4.397, 8.044], [-2.034, 2.859, 8.002], [-10.032, 8.552, 8.006], [-2.024, 8.502, 8.083], [-5.974, 8.51, 8.073], [-8.003, 11.396, 9.9], [-0.03, 5.661, 10.032], [-2.019, 1.229, 9.943], [-7.984, 5.73, 10.007], [-10.024, 6.996, 10.002], [-4.038, 5.641, 10.091], [-2.039, 6.943, 10.116], [-5.986, 7.032, 10.162], [-8.034, 10.094, 11.847], [-2.022, 2.82, 11.869], [-7.917, 4.434, 11.957], [-0.066, 4.431, 12.066], [-10.092, 8.583, 11.964], [-4.091, 4.231, 12.045], [-5.967, 8.665, 12.182], [-2.086, 8.302, 12.3], [-0.93, 5.709, 13.896], [-8.208, 11.082, 13.962], [-1.725, 1.544, 14.063], [-7.829, 5.639, 14.001], [-3.474, 5.165, 14.123], [-9.318, 7.46, 14.12], [-5.246, 7.911, 14.608], [-2.922, 7.469, 14.782], [1.236, 4.897, 15.277], [-5.203, 3.385, 15.27], [-10.154, 5.296, 15.321], [-0.799, 3.165, 15.513], [-8.644, 9.28, 15.597], [-5.827, 5.654, 15.511], [-3.22, 1.656, 15.864], [1.387, 2.022, 16.321], [-1.357, 5.737, 16.47], [-3.916, 9.664, 16.35], [-3.594, 4.342, 16.774], [-6.203, 8.194, 16.774], [3.031, 5.961, 17.039], [-1.927, 8.169, 17.379], [-8.617, 6.282, 17.43], [0.542, 4.299, 17.669], [-1.636, 2.747, 18.066], [-4.192, 6.695, 17.934], [-6.836, 10.48, 17.937], [-6.34, 5.049, 18.358], [-9.057, 8.852, 18.343], [0.152, 6.872, 18.579], [-4.718, 9.099, 18.914], [0.637, 1.57, 18.869], [-2.228, 5.186, 19.031], [-7.026, 7.468, 19.457], [2.283, 5.542, 19.555], [-4.394, 3.61, 19.6], [-9.332, 5.828, 20.099], [-0.153, 3.83, 20.297], [-2.599, 7.737, 20.07], [-4.898, 6.123, 20.446], [-7.62, 9.897, 20.461], [-2.442, 2.167, 20.737], [-7.178, 4.515, 21.025], [-9.854, 8.32, 20.995], [-0.62, 6.285, 21.236], [-5.464, 8.581, 21.651], [-0.099, 1.016, 21.606], [-2.882, 4.736, 21.788], [-7.762, 6.925, 22.074], [1.593, 5.01, 22.109], [-5.142, 3.083, 22.166], [-10.042, 5.355, 22.634], [-0.776, 3.374, 22.819], [-3.389, 7.225, 22.721], [-8.209, 9.443, 23.151], [-3.114, 1.654, 23.473], [-5.545, 5.647, 23.174], [-7.903, 4.078, 23.567], [1.475, 2.175, 23.548], [-1.414, 5.79, 23.875], [-6.197, 8.007, 24.228], [3.18, 6.168, 24.186], [-3.618, 4.148, 24.366], [-8.495, 6.524, 24.803], [0.923, 4.593, 24.878], [-1.886, 8.36, 24.87]]}}], "notes_on_the_results": {"notes": ["in 1 of its 4 cells the two crystals have mixed, so the interface isn't abrupt: the barrier there is that of the mixed layer found, and not of the contact's own crystal and face, and the interface energy includes the heat of that reaction, as far as this thin cell and short search let it go", "the search could add or remove atoms at the chemical potentials given, as if from a reservoir, and the interface energy includes what that gained; had the two crystals been their only source, with pure elements left over or the alloy's proportions shifted, the same cells would give 1.31 J/m², or less if those elements reacted in turn"]}, "run_times": ["structure search with the learned potential PET-MAD, 8 runs (96 to 213 atoms): 464 to 1,382 s each on 16 vCPUs (AMD EPYC).", "r²SCAN relaxation in our DFT code, 4 runs (96 to 203 atoms): 124 to 1,699 s each on 16 vCPUs (AMD EPYC, Intel Xeon).", "r²SCAN single point in our DFT code (201 atoms): 234 s on 60 vCPUs (AMD EPYC).", "r²SCAN single point in our DFT code, 2 runs (200 to 203 atoms): 149 to 162 s each on 60 vCPUs (AMD EPYC, Intel Xeon).", "r²SCAN single point in our DFT code (96 atoms): 104 s on 16 vCPUs (AMD EPYC)."]}